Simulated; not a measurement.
{"formula": "CaIn5Ga", "space_group": "P4/mmm", "property": "Bader charges", "method": {"name": "r²SCAN, with Bader's analysis of the density", "program": "our DFT code", "known_error": "In our tests on over 100 crystals, our DFT code's and VASP's mean charges of an element differed by 0.01 e in the median, and by about 0.3 e at most, in perchlorates, where our DFT code's match a calculation with all the electrons."}, "notes": ["Sites are numbered by element in the order of the structure's list, and are given only where an element's atoms differ by 0.05 e or more.", "A Bader charge is not an oxidation state: in a salt it's usually smaller, and in an alloy it also counts how the atoms share the space.", "Our own script averages the atoms' charges, and gives any maximum of the density on a bond between two like atoms of a non-metal or metalloid to those atoms.", "Electrons between the atoms, as in an electride, count as an atom's unless the density has a maximum there."], "values": {"mean_charges_e": {"Ca": 1.32, "In": -0.21, "Ga": -0.29}, "charges_of_unlike_sites_e": {"In1": -0.35, "In2": -0.17}, "mean_basin_volumes_Å3": {"Ca": 14.8, "In": 29.0, "Ga": 20.9}}, "structure": {"cell": {"a": 4.874, "c": 7.602}, "sites": [["Ca", "1a", 0, 0, 0], ["In", "1c", 0.5, 0.5, 0], ["In", "4i", 0, 0.5, 0.2918], ["Ga", "1b", 0, 0, 0.5]], "relaxed_in": "r²SCAN", "starting_structure": "a calculated one from the Alexandria database"}, "ground_state": {"method": "r²SCAN", "program": "our DFT code", "energy_above_hull_meV_per_atom": 70, "magnetic_order": "none"}, "run_times": {"this_property": ["Our DFT code, r²SCAN single point with Bader charges (7 atoms, 490 k-points): 15 s on 4 vCPUs (AMD EPYC)."]}}